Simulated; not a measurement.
{"formula": "C32H24N2O14Rh2", "space_group": "P-1", "property": "refractive index and optical absorption", "method": {"name": "r²SCAN+rVV10 by independent particles, moved to HSE06's gap, without excitons, local fields, phonons or spin–orbit coupling", "program": "dft", "known_error": "We have no test on magnets, and in our tests on 54 other crystals with direct gaps over 1.2 eV, it missed the refractive index measured below the gap by 3% on average."}, "notes": ["Local fields, which are strong in an O–O pair, would lower the index most along its bond, and can halve the birefringence.", "The onsets share the error of HSE06's gap. We have no test on such magnets, and in our tests on 44 magnetic insulators of 3d metals HSE06 missed the measured gap by 0.7 eV on average.", "Coordinates of k are in the reciprocal axes of the conventional cell.", "The remaining notes are on the crystal's structure and ground state.", "Where the moments lie on non-metals, the gap in r²SCAN+rVV10 can be far narrower than a hybrid functional's.", "r²SCAN+rVV10 can choose the wrong magnetic order, or give one to a crystal that really has none."], "caution": "Some of these results are doubtful; see the notes after them.", "structure": {"cell": {"a": 9.475, "b": 10.157, "c": 10.212, "alpha": 76.36, "beta": 63.33, "gamma": 64.52}, "sites": [["N", "2i", 0.1464, 0.4873, 0.01], ["H", "2i", 0.0077, 0.0895, 0.8685], ["H", "2i", 0.0133, 0.3808, 0.8129], ["H", "2i", 0.0621, 0.6795, 0.7679], ["H", "2i", 0.1875, 0.8306, 0.8007], ["H", "2i", 0.2207, 0.0751, 0.6382], ["H", "2i", 0.2407, 0.2281, 0.4085], ["H", "2i", 0.2449, 0.2219, 0.1845], ["H", "2i", 0.2797, 0.3588, 0.831], ["H", "2i", 0.3932, 0.0583, 0.7705], ["H", "2i", 0.3885, 0.6573, 0.5643], ["H", "2i", 0.4218, 0.9636, 0.1186], ["H", "2i", 0.4117, 0.8066, 0.3309], ["Rh", "2i", 0.3764, 0.4897, 0.0053], ["C", "2i", 0.0081, 0.4343, 0.8962], ["C", "2i", 0.0168, 0.2089, 0.2005], ["C", "2i", 0.0547, 0.877, 0.8162], ["C", "2i", 0.0447, 0.9792, 0.1461], ["C", "2i", 0.154, 0.4217, 0.9064], ["C", "2i", 0.1885, 0.153, 0.1759], ["C", "2i", 0.216, 0.9211, 0.1249], ["C", "2i", 0.288, 1.0091, 0.1383], ["C", "2i", 0.3041, 0.1355, 0.5962], ["C", "2i", 0.3155, 0.2206, 0.4665], ["C", "2i", 0.3198, 0.7666, 0.0864], ["C", "2i", 0.4023, 0.1253, 0.6691], ["C", "2i", 0.4269, 0.295, 0.4081], ["C", "2i", 0.4451, 0.3798, 0.2655], ["C", "2i", 0.4745, 0.7154, 0.5184], ["C", "2i", 0.4874, 0.7996, 0.388], ["O", "2i", 0.0598, 1.0094, 0.498], ["O", "2i", 0.089, 0.6108, 0.489], ["O", "2i", 0.1927, 0.6672, 0.4229], ["O", "2i", 0.2436, 0.6952, 0.076], ["O", "2i", 0.3374, 0.4011, 0.2135], ["O", "2i", 0.4307, 0.5774, 0.7957], ["O", "2i", 0.4758, 0.7169, 0.0662]], "relaxed_in": "r²SCAN+rVV10", "starting_structure": "a measured one from the Crystallography Open Database"}, "values": {"refractive_index_at_long_wavelengths": 1.79, "electronic_permittivity": 3.21, "refractive_index_at_589_nm": 1.88, "refractive_index_at_589_nm_by_polarisation": {"at 31° from c": 1.75, "at 36° from b": 1.77, "at 5° from a": 2.11}, "birefringence_at_long_wavelengths": 0.286, "birefringence_at_589_nm": 0.364, "abbe_number": null, "onset_of_direct_absorption_at_1_per_μm_eV": 2.29, "onset_above_band_gap_eV": 0.19, "onset_of_direct_absorption_at_10_per_μm_eV": 3.14, "direct_absorption_at_589_nm_per_μm": 0.21, "efficiency_of_an_ideal_solar_cell_0.5_μm_thick_by_direct_absorption_percent": 6.5}, "ground_state": {"method": "r²SCAN+rVV10", "program": "dft", "energy_above_hull_meV_per_atom": 377, "magnetic_order": "ferromagnetic", "kind_of_order_is_decided_in_this_method": false}, "notes_on_the_results": {"notes": ["Every transition is moved up by 1.56 eV, which makes the least direct gap 2.10 eV, as in HSE06. That is also its band gap, to within 0.02 eV.", "The transition across r²SCAN+rVV10's least direct gap, at the zone-boundary point k = (0, 0.5, 0), is forbidden or nearly so: its Kane energy 2|p|²/m is under 0.01 eV. The first transition at that point whose mean Kane energy is 1 eV or more lies 1.07 eV higher.", "Some polarisation reaches 1 per μm at 2.25 eV, but from 2.42 to 3.10 eV none does, and only at 4.06 eV do they all. The first polarisation lies at 48° from c and the last at 44° from c, 48° apart. In between, the strongest absorption falls back to 0.02 per μm, at 2.75 eV.", "Up to 9 eV, the mean ε₂, smoothed by 0.1 eV, has 6 peaks, of which the lowest in energy and the most prominent are 2.0 at 3.2 eV, 2.7 at 5.2 eV, 4.3 at 6.2 eV and 5.0 at 7.1 eV.", "Light of 589 nm lies above the direct gap, so the index there is the real part of a complex one, which we haven't tested and which can change fast with the wavelength. The mean index rises by 0.0531 from 656 to 486 nm, for an Abbe number of 16.6, which doesn't count, since the crystal absorbs at or near those wavelengths.", "Sunlight (AM1.5G) offers 12.6 mA/cm² above the band gap of 2.09 eV, of which a film 500 nm thick on a mirror, with no reflection at its front, absorbs 4.0. With only the radiative loss of a perfect absorber with that gap, a film's efficiency would be 6.5%. That is as uncertain as the absorption near the edge.", "The shift exceeds the gap that it corrects, so the strength of the absorption near the edge is uncertain. Where that absorption is strong, the index is uncertain too, even at long wavelengths. In a magnet one shift for all transitions is crude, and those within an ion's own shell, which colour many such crystals, are missing. Local fields would lower the index and the absorption most for light polarised perpendicular to its chains.", "A weaker band lies below the main absorption, and the onset at 1 per μm may be either's.", "The remaining notes are on the crystal's structure and ground state.", "Its volume ends 5% smaller than in the measured structure from which it began. The calculation leaves out thermal and zero-point expansion.", "The magnetic order is undecided, since the lowest states are too close to rank with confidence."]}, "run_times": {"this_property": ["HSE06 single point with band energies (74 atoms, 12 k-points, bands at 7 k-points, spin-polarised): 91 s on 32 vCPUs (AMD EPYC).", "r²SCAN+rVV10 single point with independent-particle optics (74 atoms, 4×4×4 k-mesh, 339 bands, k·p interpolation between the k-points, spin-polarised): 6.4 min on 16 vCPUs (AMD EPYC).", "r²SCAN+rVV10 single point with independent-particle optics (74 atoms, 4×4×4 k-mesh, 1 k-point for the optics, 99 empty bands, spin-polarised): 3.2 min on 16 vCPUs (AMD EPYC).", "Together these used 3.4 vCPU-hours."]}}